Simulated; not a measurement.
{"formula": "AgSe6Cl2", "space_group": "P-1", "property": "magnetic ground state among collinear orders", "method": {"name": "r²SCAN+rVV10", "program": "dft", "known_error": "On metals with no moment on V to Ni or in an f shell in our tests, it told rightly whether a magnet has a net moment or is an antiferromagnet in 4 of 7, gave moments to 7 of 18 that have no magnetic order, and made weak magnets' moments several times too large. Its competing phases and elements may have used any of our builds. Put on one zero, their energies agreed within 0.13 meV per atom in nine of ten, but about one magnetic run in fifty ended in another state."}, "notes": ["The moments are spins alone, and a site's is that within a sphere whose radius is about 0.4 of its atom's shortest bond.", "A label such as Se3 counts that element's sites, in the structure's order.", "r²SCAN+rVV10 can give a metal moments that are too large, or that the real one lacks, and can choose the wrong order."], "caution": "Some of these results are doubtful; see the notes after them.", "values": {"magnetic_order": "antiferromagnetic", "kind_of_order_is_decided_in_this_method": true, "net_moment_μB_per_formula_unit": 0.0, "site_moments_μB": {"Ag": [0.22, -0.22], "Se3": [0.09, -0.09], "Cl": [0.08, -0.08]}, "list_of_orders": [{"order": "the ground state's order (spins opposed in none of the Ag–Ag pairs at 4.11 Å, all at 7.66 Å and none at 7.79 Å)", "energy_meV_per_magnetic_atom": -17.9}, {"order": "spins opposed in all of the Ag–Ag pairs at 4.11 Å, none at 7.66 Å and all at 7.79 Å", "energy_meV_per_magnetic_atom": -15.6}, {"order": "spins opposed in none of the Ag–Ag pairs at 4.11 Å, none at 7.66 Å and all at 7.79 Å", "energy_meV_per_magnetic_atom": -9.3}, {"order": "spins opposed in all of the Ag–Ag pairs at 4.11 Å, all at 7.66 Å and none at 7.79 Å", "energy_meV_per_magnetic_atom": -7.9}, {"order": "parallel spins", "energy_meV_per_magnetic_atom": 0}]}, "structure": {"cell": {"a": 4.113, "b": 7.662, "c": 7.81, "alpha": 69.68, "beta": 92.03, "gamma": 82.01}, "sites": [["Ag", "1a", 0, 0, 0], ["Se", "2i", 0.0967, 0.5216, 0.7742], ["Se", "2i", 0.1557, 0.216, 0.48], ["Se", "2i", 0.1606, 0.7047, 0.3014], ["Cl", "2i", 0.4474, 0.8479, 0.8648]], "relaxed_in": "r²SCAN+rVV10", "starting_structure": "a calculated one, made by putting other elements into a structure from the Materials Project or the Crystallography Open Database and relaxing it with the learned potential PET-OMat"}, "ground_state": {"method": "r²SCAN+rVV10", "program": "dft", "energy_above_hull_meV_per_atom": 29}, "notes_on_the_results": {"notes": ["By their coarse meshes of k-points, the list's energies can be several meV off.", "Spins are parallel out to 4.11 Å, and opposed in all of the Ag–Ag pairs at 7.66 Å and in none at 7.81 Å. The spins form alternating (010) layers, 7.1 Å apart.", "This is the lowest state found from 13 collinear starts. The list's distances and energies, per Ag, are from rougher runs with fewer k-points, on the structure relaxed from parallel spins. With the two compared states relaxed and with the full k-points, this state lies 19.8 meV per Ag below parallel spins. The list leaves out further states, from −4.6 up.", "The ground state's bands, in r²SCAN+rVV10, touch or overlap only slightly, and that functional can close a real gap."]}}